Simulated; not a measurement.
{"formula": "Rb2PaU2Se6", "space_group": "C2/m", "property": "effective masses", "method": {"name": "r²SCAN+rVV10 without spin–orbit coupling or phonons, as the bare bands' conductivity masses, averaged over each edge's carriers at 300 K", "program": "The DFT code and BoltzTraP2 26.3.1", "known_error": "We have no test on magnets or on bands as narrow as its holes', whose masses depend strongly on the functional, and whose real carriers often hop as small polarons."}, "notes": ["A carrier's mass is the harmonic mean over directions.", "The distance to the next band is the least at one k-point, among the states within 0.1 eV of the edge.", "A density-of-states mass is that of one band with both spins which would hold as many carriers.", "The moments are held in their order, which a real crystal may have lost at 300 K. Another order, even of nearly the same energy, can halve or double a heavy mass.", "Values are capped at 50 mₑ. A heavier mass is only rough, and the interpolation's noise can make it far too light.", "In reality an actinide's 5f bands are much changed by spin–orbit coupling and by correlation, which are left out, so the figures for any edge that is made of them are only a rough guide.", "Coordinates of k are in the reciprocal axes of the conventional cell.", "The remaining notes are on the crystal's structure and ground state.", "Few compounds of Pa have been made, so a missing competing phase is likelier than usual.", "A partly filled 5f shell has several states in r²SCAN, and a calculation can end in one that is up to 0.1 eV per atom above the lowest, with another gap and another ranking of the magnetic orders.", "The ground state's moments on protactinium and uranium are the spins alone, without the orbital moments that spin–orbit coupling brings. The real moments on protactinium and uranium, and their order, may be quite different, or they may vanish.", "r²SCAN puts the filled 5f levels of protactinium and uranium too high and the empty ones too low, so the real gap may be much wider than r²SCAN's.", "The ground state's two gaps alone don't show whether spin–orbit coupling has inverted the bands.", "With spin–orbit coupling a gap in r²SCAN+rVV10 is usually too narrow, unless the bands are inverted, so it needn't be nearer the real one than the gap without.", "r²SCAN+rVV10 can choose the wrong magnetic order, or give one to a crystal that really has none."], "caution": "Some of these results are doubtful; see the notes after them.", "structure": {"cell": {"a": 7.336, "b": 12.661, "c": 8.455, "beta": 106.87}, "sites": [["Rb", "4g", 0, 0.1683, 0], ["Pa", "2c", 0, 0, 0.5], ["U", "4h", 0, 0.334, 0.5], ["Se", "4i", 0.2593, 0, 0.301], ["Se", "8j", 0.2301, 0.1637, 0.6986]], "relaxed_in": "r²SCAN+rVV10", "starting_structure": "a calculated one from the Alexandria database"}, "values": {"electron_mass_mₑ": 0.85, "electron_masses_by_direction_mₑ": {"along b": 0.67, "at 7° from a": 0.75, "at 7° from the normal to the ab plane": 1.4}, "electron_density_of_states_mass_mₑ": 0.98, "effective_density_of_conduction_states_at_300_K_per_cm3": 2.4e+19, "conduction_bottom_at": "zone-boundary point k = (0, 1, 0)", "distance_to_the_next_conduction_band_of_its_spin_eV": 0.09, "distance_to_the_conduction_bottom_of_the_other_spin_eV": 0.46, "hole_mass_mₑ": 5.3, "hole_masses_by_direction_mₑ": {"along a": 3.5, "along b": 3.5, "normal to the ab plane": "over 50"}, "hole_density_of_states_mass_mₑ": 10, "effective_density_of_valence_states_at_300_K_per_cm3": 8.1e+20, "valence_top_at": "zone-boundary point k = (0, 1, 0)", "distance_to_the_next_valence_band_of_its_spin_eV": 0.0, "distance_to_the_valence_top_of_the_other_spin_eV": 2.15}, "ground_state": {"method": "r²SCAN+rVV10", "program": "dft", "energy_above_hull_meV_per_atom": 17, "magnetic_order": "ferromagnetic", "kind_of_order_is_decided_in_this_method": false}, "notes_on_the_results": {"notes": ["Spin–orbit coupling, which is left out, takes much of r²SCAN+rVV10's gap, so the real masses may be far from these, and even several times lighter.", "Holes, whose edge lies at the zone-boundary point k = (0, 1, 0): 3.50 mₑ along a, 3.55 along b and 290 normal to the ab plane, with a harmonic mean of 5.25. Their density-of-states mass, that of one band with both spins which would hold as many carriers as all their valleys do, is 10.1 mₑ. At the edge's own wavevector, the next band of its spin lies 0.03 eV lower. Among the states within 0.1 eV of the edge, that vertical distance falls to zero. The other spin's edge lies about 2.15 eV lower.", "The gap of these bands, 0.40 eV, is well under HSE06's, 0.99, so their edges may be other states than the real ones, or have other shapes.", "The interpolation failed our checks on a uniform k-mesh of 180 points, so these masses are from one of 384, with any finer points near the band edges.", "The remaining notes are on the crystal's structure and ground state.", "The magnetic order is undecided, since the lowest states are too close to rank with confidence.", "The gap depends on the order: in r²SCAN+rVV10 and on the same k-points, another state, with opposed spins and no net moment, has a gap that is 0.07 eV wider."]}, "run_times": {"this_property": ["r²SCAN+rVV10 single point with band energies, 15 runs (11 atoms, 100 k-points, spin-polarised): from 88 s (bands at 55 k-points) to 5.1 min (bands at 372 k-points) on 16 vCPUs, summing to 55 min.", "BoltzTraP2, band interpolation and Boltzmann transport (11 atoms, 11 bands, 649 irreducible k-points): 36 s on 4 vCPUs (AMD EPYC).", "BoltzTraP2, band interpolation and Boltzmann transport (11 atoms, 11 bands, 2,265 irreducible k-points): 1.9 min on 32 vCPUs (AMD EPYC).", "Together these used 16 vCPU-hours."]}}